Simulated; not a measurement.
{"formula": "NiV2Te6", "space_group": "C2/m", "property": "band gap", "method": {"name": "HSE06, without phonons or spin–orbit coupling", "program": "dft", "known_error": "In our tests HSE06 left no gap in two magnets that are measured to have one of about 1 eV or more."}, "notes": ["The calculation keeps the crystal's symmetry, so it could miss a gap that needs orbitals or charges to order, or atoms to pair.", "The remaining notes are on the crystal's structure and ground state.", "r²SCAN+rVV10 can give a metal moments that are too large, or that the real one lacks, and can choose the wrong order."], "caution": "The crystal's structure or ground state is in some doubt; see the notes after the results.", "values": {"band_gap_eV": 0.0, "sizes_of_the_largest_moments_within_atomic_spheres_μB": {"V": 1.39, "Te": 0.14}}, "structure": {"cell": {"a": 13.402, "b": 3.488, "c": 10.912, "beta": 117.54}, "sites": [["Ni", "2a", 0, 0, 0], ["V", "4i", 0.3274, 0, 0.7121], ["Te", "4i", 0, 0, 0.7718], ["Te", "4i", 0.2076, 0, 0.121], ["Te", "4i", 0.3382, 0, 0.4589]], "relaxed_in": "r²SCAN+rVV10", "starting_structure": "a guess, made by putting other elements into a structure that a learned potential had relaxed, and scaling its cell"}, "ground_state": {"method": "r²SCAN+rVV10", "program": "dft", "energy_above_hull_meV_per_atom": 181, "band_gap_eV": 0.0, "band_gap_with_spin_orbit_eV": 0.0, "magnetic_order": "antiferromagnetic"}, "notes_on_the_results": {"notes": ["The remaining notes are on the crystal's structure and ground state.", "A non-collinear magnetic order, of which none was calculated, is likely to be lower."]}, "run_times": {"this_property": ["HSE06 single point with band energies, 2 runs (18 atoms, 42 k-points, bands at 12 k-points, spin-polarised): 3.1 to 3.5 min each on 32 vCPUs (AMD EPYC).", "PBEsol+U single point, 6 runs (18 atoms, 15 k-points, spin-polarised): 20 to 40 s each on 4 vCPUs (AMD EPYC), summing to 3.1 min.", "PBEsol+U search for the lowest filling of the orbitals (18 atoms, 15 k-points, spin-polarised, light settings): 3.1 min on 4 vCPUs (AMD EPYC).", "Together these used 4.0 vCPU-hours."]}}